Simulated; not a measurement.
{"formula": "VSb4O12", "space_group": "P1", "property": "orbital make-up of the electronic states", "method": {"name": "r²SCAN+U (U = 1 eV on V), with Löwdin's projections of the states", "program": "our DFT code", "known_error": "In our tests on eleven compounds of Cr to Ni, VASP's U, which acts on other orbitals than our DFT code's, gave the d states 1 to 9 points more of the valence edge, in one made the lowest empty state another band's, and moved the d states' centre up by up to 0.4 eV and the anion's p down by up to 0.6 in the five where those were compared, while another choice of orbitals often changes a share by 10 to 60% of itself."}, "notes": ["Our DFT code projects the states on free atoms' orbitals, made orthogonal by Löwdin's method, and our own script averages over energy, so counts and shares are approximate.", "A shell's centre is the mean energy of the middle 80% of its filled states, over all its element's atoms, and its marks are the means around their 10% and 90% points. Its count includes its share of the bonds, so a formally empty shell has one too.", "What a shell has below the lowest energy that is counted, as in the 2s bands of N, O and F, is left out, so its count can be short.", "Energies are from the valence-band top, and states are counted down to −12 eV, or −17 for Sb 5s. A shell may have gaps between its marks, so its centre is a mean and needn't be a level. Weight in a distant band can pull a mark far out, and the centre too.", "The U lowers the filled states of the shell that it acts on and raises the empty ones, so these figures depend on its size.", "The shares of the highest filled and the lowest empty state are means over any states that are degenerate with them. Those within 0.3 eV can differ, since a flatter band nearby can outweigh that state.", "The rest of the states lies in shells that aren't named, such as most elements' outer s, or in no orbital, as between the atoms. Most metals' empty p shells aren't projected on, so their neighbours' counts and shares take in part of that weight.", "These states are calculated without spin–orbit coupling, which would split Sb 5p.", "The remaining notes are on the crystal's structure and ground state.", "r²SCAN+U can choose the wrong magnetic order, or give one to a crystal that really has none.", "A U can give moments to a compound with one d electron that really has none, as it does the metal SrVO₃, and VO₂, whose ions really pair."], "caution": "The crystal's structure or ground state is in some doubt; see the notes after the results.", "structure": {"cell": {"a": 5, "b": 5.42, "c": 7.556, "alpha": 94.93, "beta": 90.15, "gamma": 91}, "sites": [["V", "1a", -0.0016, 0.0001, 0.0013], ["Sb", "1a", 0.0132, 0.3968, 0.3084], ["Sb", "1a", 0.4985, 0.8635, 0.7654], ["Sb", "1a", 0.5151, 0.8715, 0.3021], ["Sb", "1a", 0.9983, 0.3925, 0.776], ["O", "1a", 0.1556, 0.3839, 0.5473], ["O", "1a", 0.1854, 0.7005, 0.8747], ["O", "1a", 0.1938, 0.0589, 0.2128], ["O", "1a", 0.2852, 0.1556, 0.8647], ["O", "1a", 0.3271, 0.5664, 0.2211], ["O", "1a", 0.3581, 0.8881, 0.536], ["O", "1a", 0.6663, 0.5452, 0.7264], ["O", "1a", 0.6708, 0.8675, 0.0295], ["O", "1a", 0.6985, 0.1901, 0.3491], ["O", "1a", 0.8333, 0.0511, 0.7535], ["O", "1a", 0.8348, 0.7036, 0.3583], ["O", "1a", 0.9076, 0.3363, 0.0389]], "relaxed_in": "r²SCAN+U (U = 1 eV on V)", "starting_structure": "a calculated one from the Materials Project"}, "values": {"filled_shells": {"V 3d": {"electrons_per_atom": 2.9, "centre_eV": -3.14, "lower_mark_eV": -6.1, "upper_mark_eV": -0.1}, "Sb 5s": {"electrons_per_atom": 0.7, "centre_eV": -8.76, "lower_mark_eV": -10.5, "upper_mark_eV": -4.7}, "Sb 5p": {"electrons_per_atom": 1.1, "centre_eV": -5.41, "lower_mark_eV": -7.9, "upper_mark_eV": -2.7}, "O 2p": {"electrons_per_atom": 5.0, "centre_eV": -3.04, "lower_mark_eV": -6.8, "upper_mark_eV": -0.9}}, "shares_within_0.3_eV_of_the_valence_band_top_percent": {"V 3d": 67, "O 2p": 28, "Sb 5s": 2, "Sb 5p": 1, "the rest": 2}, "shares_within_0.3_eV_of_the_conduction_band_bottom_percent": {"V 3d": 69, "O 2p": 22, "Sb 5s": 5, "Sb 5p": 2, "the rest": 3}, "shares_of_the_highest_filled_state_percent": {"V 3d": 62, "O 2p": 34, "Sb 5p": 1, "Sb 5s": 1, "the rest": 1}, "shares_of_the_lowest_empty_state_percent": {"V 3d": 67, "O 2p": 19, "Sb 5s": 7, "Sb 5p": 3, "the rest": 4}, "other_spins_edge_below_the_valence_band_top_eV": 0.45, "other_spins_edge_above_the_conduction_band_bottom_eV": 0.07, "top_and_bottom_have_opposite_spins": false}, "ground_state": {"method": "r²SCAN+U", "program": "our DFT code", "energy_above_hull_meV_per_atom": 69, "magnetic_order": "ferromagnetic", "kind_of_order_is_decided_in_this_method": false}, "notes_on_the_results": {"notes": ["The remaining notes are on the crystal's structure and ground state.", "The magnetic order is undecided, since the lowest states are too close to rank with confidence.", "The electrons with a U may settle in several states, and this is the lowest that a search found in this cell."]}, "run_times": {"this_property": ["Our DFT code, r²SCAN+U single point with density of states (17 atoms, 100 k-points, 968-point k-mesh for the density of states, spin-polarised): 3.6 min on 16 vCPUs (AMD EPYC)."]}}